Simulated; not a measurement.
{"material": "amorphous SiO₂/largely crystalline HfO₂ with an oxide layer of 75% Y and 25% Sr", "family": "dipole layers between amorphous silica and largely crystalline hafnia", "design": {"dopant": "Sr", "codopant": "Y", "share": 75}, "added_cations_1e14_per_cm2": {"Sr": 1.81, "Y": 5.44}, "method": "Learned potentials made this structure. NEP89 quenched the two films, and PET-MAD relaxed them, and then, with every mass set to 25 u, melted the middle of the stack at 5000 K, held it at 3200 K for 4.5 ps, cooled it to 1400 K in 9 ps and then to 100 K, and relaxed it. r²SCAN at 500 eV (PAW, Γ point, dipole correction) then relaxed it for up to 12 steps, towards 0.12 eV/Å. Atoms tagged 0 stayed where the potentials put them, and those tagged 2 moved as one body. The undoped stacks' and crystalline oxides' values were calculated beforehand in the DFT code, with the same PAW files. A threshold shift is the vacuum step of a blank, which is the same stack with a layer of HfO₂, less this stack's.", "check_against_measurements": "This method missed its check: for six elements, differences between mean shifts were 0.32 V off, where 0.25 was allowed and predicting no change gives 0.44. That supports a large change's direction, and not its size. The other quantities are unchecked. Measured with Sr alone, in other stacks: the most negative of five caps of unknown dose (Kirsch et al., Applied Physics Letters, 2008), whose shifts were 0.25 to 0.6 V in size (Sivasubramani et al., VLSI Symposium 2007). Measured with Y alone, in other stacks: −0.14 V for 0.1 nm of its oxide, and −0.22 V for 0.7 nm (Zheng et al., IEEE Transactions on Electron Devices, 2022).", "limits": "There is no silicon channel, gate metal or fixed charge, and the layer was put at the interface by hand. The potentials have no explicit long-range electrostatics. PET-MAD's energies favour large dipoles more than r²SCAN's do, so it probably exaggerates differences between layers. The slab's free faces can set its gap. The melt's height is fixed by an assumed volume for each oxide, which the added thickness mostly repeats.", "note": "This is one small glass. Its step scatters from glass to glass by 0.6 to 1.2 V, depending on the layer, so only the mean of many is a prediction. A state's shares are as the DFT code divides it among the atoms, and another division would give other shares.", "zero_of_the_shifts": "The blank only adds HfO₂ to HfO₂, which should shift nothing, yet its vacuum step lies 0.26 ± 0.05 V from that of the stack with no layer, for an unknown cause. So the zero of these shifts is unsure by about that much, and those from the blank were mostly more negative than the measured ones.", "threshold_shift_of_all_cells_V": {"mean": -0.587, "standard_error": 0.08, "cells": 128, "mean_from_the_stack_with_no_layer": -0.322}, "r2SCAN": {"vacuum_step_hafnia_less_silica_eV": -1.679, "slab_gap_eV": 3.088, "highest_filled_state_shares": {"O": 0.95, "Si": 0.02, "Hf": 0.0, "Y": 0.02, "Sr": 0.0}, "lowest_empty_state_shares": {"O": 0.38, "Si": 0.0, "Hf": 0.62, "Y": 0.0, "Sr": 0.0}, "threshold_shift_V": 0.413, "largest_force_left_eV_per_angstrom": 0.118, "dopants": {"Sr": {"effective_coordination_number": 6.12, "oxygen_bond_angstrom": 2.604, "share_of_its_oxygens_on_Si": 0.77, "share_of_its_oxygens_on_Hf": 0.23}, "Y": {"effective_coordination_number": 6.28, "oxygen_bond_angstrom": 2.332, "share_of_its_oxygens_on_Si": 0.55, "share_of_its_oxygens_on_Hf": 0.58}}, "Si_O_Si_bridges": 39, "oxygens_on_one_Si": 17, "O_O_bonds": 0}, "structure_from_the_learned_potentials": {"cell_angstrom": [10.5, 10.5, 29.0], "elements": "O O Si O O O O O O Si Si O Si Si Si O O O Si O O O Si O O O Si Si O O Si O O O Si O Si O O Si O O O O O Si O Si O Si Si O O Si Si Si O O O O O Si O O O O Si Si O O O O Hf O O Hf Hf O O Hf O O O Hf O O O O O O O O O Hf O O O Hf Hf O O Hf O Hf O O Hf O Hf O Hf O O O Hf O Hf Hf O O O O O Hf Hf O Hf Hf Hf Hf O O O O O O Hf O O O O Hf O O O O O Y Y Y Y O O Sr Y Y O O O O O Sr O", "tags": "0111101110000010111110111110000101101110001000100110001101101110110101012112212111112221121122221122211112222121211112222211211211111122112222221111111111111111111", "positions_angstrom": [[4.499, 5.243, 7.985], [1.84, 2.922, 9.875], [5.798, 2.094, 13.669], [10.025, 6.751, 13.397], [3.341, 8.42, 12.041], [5.368, 9.921, 7.815], [8.793, 5.134, 15.892], [9.973, 0.137, 10.812], [7.287, 4.534, 10.702], [0.792, 3.009, 8.636], [7.914, 2.068, 6.361], [8.447, 5.785, 8.495], [2.76, 0.124, 5.621], [0.438, 2.083, 5.851], [7.68, 5.938, 9.955], [2.792, 8.955, 5.208], [3.881, 5.356, 14.407], [1.389, 7.803, 10.507], [5.874, 3.99, 11.287], [8.499, 6.677, 11.139], [0.907, 1.778, 14.47], [0.823, 3.657, 5.466], [2.921, 8.297, 10.479], [5.588, 2.593, 10.54], [0.803, 9.296, 12.838], [8.05, 1.853, 11.166], [1.768, 3.139, 11.485], [3.788, 9.513, 8.009], [1.086, 4.467, 7.917], [6.609, 2.054, 5.356], [2.963, 7.455, 6.038], [6.269, 6.618, 9.516], [4.731, 3.863, 5.731], [6.797, 1.691, 14.852], [4.775, 5.958, 9.46], [4.02, 1.155, 5.202], [3.372, 6.497, 15.429], [6.001, 0.896, 12.498], [6.335, 0.416, 9.766], [8.201, 5.135, 7.038], [9.337, 1.757, 5.608], [6.716, 5.608, 6.469], [7.164, 7.632, 17.155], [8.079, 3.522, 7.065], [2.84, 0.066, 7.24], [6.01, 0.874, 8.231], [2.672, 2.205, 12.376], [5.057, 2.26, 5.889], [9.622, 5.495, 6.267], [9.567, 1.703, 10.689], [6.505, 1.366, 11.022], [3.342, 8.028, 7.516], [1.396, 0.926, 5.161], [5.08, 5.308, 6.456], [10.141, 1.975, 13.49], [9.709, 3.971, 15.237], [7.493, 1.018, 7.552], [0.094, 2.405, 11.884], [5.946, 3.556, 12.881], [1.676, 6.366, 6.055], [3.702, 7.036, 9.806], [8.607, 7.165, 12.726], [9.877, 2.635, 9.421], [4.261, 6.503, 5.658], [3.376, 9.589, 9.579], [9.169, 3.184, 13.909], [0.707, 5.04, 6.405], [9.945, 9.84, 12.279], [0.707, 1.94, 7.433], [1.719, 4.596, 12.135], [5.08, 1.998, 7.502], [4.694, 4.94, 10.756], [9.092, 4.875, 22.3], [7.338, 10.137, 17.981], [2.475, 2.907, 16.481], [3.84, 2.289, 23.406], [7.34, 2.29, 23.408], [4.781, 7.166, 15.991], [5.589, 6.238, 23.781], [5.422, 8.693, 17.38], [4.14, 0.077, 18.034], [3.55, 8.089, 18.045], [8.956, 7.593, 19.324], [2.034, 9.344, 18.192], [0.336, 9.012, 22.024], [9.093, 3.433, 23.83], [3.84, 9.011, 22.021], [5.428, 9.884, 15.808], [5.981, 2.06, 18.806], [3.844, 6.29, 21.822], [10.461, 0.149, 17.979], [1.975, 7.868, 19.979], [7.334, 9.01, 22.023], [9.085, 10.124, 22.307], [7.338, 6.291, 21.822], [9.086, 0.99, 23.78], [3.976, 5.418, 18.326], [0.344, 6.624, 19.649], [5.588, 10.128, 22.31], [7.345, 3.761, 22.014], [2.089, 3.431, 23.824], [0.058, 1.193, 19.715], [0.864, 2.64, 18.53], [5.432, 4.024, 18.51], [9.146, 5.198, 20.186], [0.341, 6.292, 21.821], [5.593, 4.878, 22.299], [5.589, 0.993, 23.787], [0.337, 7.534, 23.41], [0.52, 8.002, 17.858], [3.839, 7.536, 23.41], [0.354, 5.351, 18.038], [9.084, 8.679, 23.835], [5.674, 5.102, 20.266], [0.98, 1.582, 16.596], [2.036, 5.245, 20.048], [7.273, 6.475, 19.694], [0.339, 2.288, 23.404], [2.088, 6.236, 23.777], [3.843, 3.76, 22.012], [2.088, 0.989, 23.777], [0.336, 1.041, 21.821], [2.016, 10.386, 16.431], [7.35, 0.763, 19.649], [7.335, 7.535, 23.411], [7.218, 5.094, 18.221], [2.22, 4.351, 18.041], [2.088, 10.123, 22.305], [8.992, 8.906, 17.726], [3.74, 6.815, 19.734], [2.354, 5.821, 16.534], [9.103, 10.264, 20.207], [8.809, 2.222, 19.481], [5.591, 10.441, 20.281], [3.846, 1.041, 21.823], [2.088, 8.678, 23.833], [4.029, 1.137, 19.663], [3.613, 2.966, 18.979], [7.336, 1.041, 21.824], [0.341, 3.761, 22.01], [5.586, 8.682, 23.839], [2.092, 4.875, 22.299], [9.089, 6.238, 23.779], [5.591, 3.435, 23.825], [4.332, 1.973, 14.392], [9.758, 2.792, 16.393], [0.647, 4.617, 14.93], [6.64, 5.857, 15.705], [2.661, 3.592, 14.241], [9.15, 4.005, 18.25], [5.187, 1.505, 16.425], [2.263, 7.49, 14.692], [9.38, 0.568, 13.303], [7.476, 9.683, 14.515], [0.3, 6.794, 15.741], [1.534, 6.978, 12.46], [2.078, 0.212, 19.878], [5.635, 7.651, 19.48], [5.609, 3.836, 16.55], [8.674, 8.827, 12.441], [9.347, 8.586, 15.864], [2.902, 10.135, 13.684], [7.392, 6.913, 13.767]]}, "structure_after_r2SCAN": {"cell_angstrom": [10.5, 10.5, 29.0], "elements": "O O Si O O O O O O Si Si O Si Si Si O O O Si O O O Si O O O Si Si O O Si O O O Si O Si O O Si O O O O O Si O Si O Si Si O O Si Si Si O O O O O Si O O O O Si Si O O O O Hf O O Hf Hf O O Hf O O O Hf O O O O O O O O O Hf O O O Hf Hf O O Hf O Hf O O Hf O Hf O Hf O O O Hf O Hf Hf O O O O O Hf Hf O Hf Hf Hf Hf O O O O O O Hf O O O O Hf O O O O O Y Y Y Y O O Sr Y Y O O O O O Sr O", "tags": "0111101110000010111110111110000101101110001000100110001101101110110101012112212111112221121122221122211112222121211112222211211211111122112222221111111111111111111", "positions_angstrom": [[4.499, 5.243, 7.985], [1.831, 2.891, 9.86], [5.757, 2.371, 13.612], [9.958, 7.044, 13.305], [3.35, 8.582, 12.055], [5.368, 9.921, 7.815], [8.697, 5.545, 15.69], [9.924, 0.322, 10.709], [7.273, 4.689, 10.678], [0.792, 3.009, 8.636], [7.914, 2.068, 6.361], [8.447, 5.785, 8.495], [2.76, 0.124, 5.621], [0.438, 2.083, 5.851], [7.653, 6.071, 9.898], [2.792, 8.955, 5.208], [3.419, 5.927, 13.997], [1.413, 7.876, 10.555], [5.85, 4.16, 11.217], [8.43, 6.892, 11.054], [0.755, 2.17, 14.353], [0.823, 3.657, 5.466], [2.931, 8.405, 10.504], [5.549, 2.76, 10.48], [0.766, 9.589, 12.766], [7.987, 2.024, 11.091], [1.72, 3.23, 11.442], [3.788, 9.513, 8.009], [1.086, 4.467, 7.917], [6.609, 2.054, 5.356], [2.963, 7.455, 6.038], [6.251, 6.722, 9.409], [4.731, 3.863, 5.731], [6.827, 1.993, 14.745], [4.754, 6.071, 9.405], [4.02, 1.155, 5.202], [3.183, 6.948, 15.237], [5.934, 1.129, 12.479], [6.262, 0.504, 9.795], [8.201, 5.135, 7.038], [9.337, 1.757, 5.608], [6.716, 5.608, 6.469], [6.981, 8.134, 17.134], [8.079, 3.522, 7.065], [2.84, 0.066, 7.24], [6.01, 0.874, 8.231], [2.62, 2.346, 12.385], [5.057, 2.26, 5.889], [9.622, 5.495, 6.267], [9.498, 1.869, 10.599], [6.444, 1.532, 10.981], [3.342, 8.028, 7.516], [1.396, 0.926, 5.161], [5.08, 5.308, 6.456], [9.992, 2.277, 13.364], [9.603, 4.371, 15.018], [7.493, 1.018, 7.552], [0.022, 2.595, 11.781], [5.898, 3.804, 12.816], [1.676, 6.366, 6.055], [3.725, 7.172, 9.796], [8.554, 7.441, 12.608], [9.822, 2.777, 9.334], [4.261, 6.503, 5.658], [3.359, 9.671, 9.564], [9.057, 3.542, 13.708], [0.707, 5.04, 6.405], [9.907, 10.09, 12.201], [0.707, 1.94, 7.433], [1.656, 4.712, 12.024], [5.08, 1.998, 7.502], [4.661, 5.092, 10.72], [8.913, 5.512, 22.069], [7.198, 10.808, 17.69], [2.305, 3.372, 16.334], [3.661, 2.925, 23.175], [7.161, 2.926, 23.177], [4.645, 7.5, 15.782], [5.41, 6.874, 23.55], [5.153, 9.102, 17.165], [4.02, 0.497, 17.854], [3.279, 8.516, 17.748], [8.769, 8.21, 19.176], [1.836, 9.843, 18.003], [0.157, 9.648, 21.793], [8.914, 4.069, 23.599], [3.661, 9.647, 21.79], [5.252, 10.244, 15.584], [5.803, 2.605, 18.577], [3.665, 6.926, 21.591], [10.296, 0.673, 17.789], [1.787, 8.435, 19.77], [7.156, 9.646, 21.792], [8.906, 10.76, 22.076], [7.159, 6.927, 21.591], [8.907, 1.626, 23.549], [3.796, 5.914, 18.137], [0.13, 7.187, 19.423], [5.409, 10.764, 22.079], [7.166, 4.397, 21.783], [1.91, 4.067, 23.592], [-0.126, 1.761, 19.501], [0.665, 3.209, 18.356], [5.259, 4.559, 18.281], [8.957, 5.796, 19.937], [0.162, 6.928, 21.59], [5.414, 5.514, 22.068], [5.41, 1.629, 23.556], [0.158, 8.171, 23.179], [0.303, 8.531, 17.673], [3.66, 8.172, 23.179], [0.176, 5.907, 17.806], [8.905, 9.315, 23.604], [5.535, 5.673, 20.021], [0.829, 2.053, 16.421], [1.846, 5.816, 19.837], [7.074, 7.07, 19.405], [0.16, 2.924, 23.173], [1.909, 6.872, 23.546], [3.664, 4.396, 21.781], [1.91, 1.625, 23.546], [0.157, 1.677, 21.59], [1.857, 10.854, 16.265], [7.188, 1.342, 19.428], [7.156, 8.171, 23.18], [7.051, 5.636, 17.961], [2.039, 4.835, 17.849], [1.909, 10.759, 22.074], [8.798, 9.461, 17.53], [3.517, 7.341, 19.507], [2.219, 6.207, 16.328], [8.915, 10.847, 19.983], [8.634, 2.798, 19.276], [5.436, 11.025, 20.064], [3.667, 1.677, 21.592], [1.909, 9.315, 23.602], [3.845, 1.65, 19.435], [3.446, 3.486, 18.795], [7.157, 1.677, 21.593], [0.162, 4.397, 21.779], [5.406, 9.318, 23.608], [1.913, 5.511, 22.068], [8.91, 6.874, 23.548], [5.412, 4.071, 23.594], [4.328, 2.332, 14.388], [9.594, 3.225, 16.211], [0.546, 5.002, 14.75], [6.589, 6.291, 15.605], [2.604, 3.912, 14.12], [8.992, 4.536, 18.014], [5.33, 1.845, 16.354], [2.089, 8.049, 14.688], [9.287, 0.836, 13.201], [7.291, 9.961, 14.252], [0.136, 7.222, 15.616], [1.58, 7.087, 12.505], [1.908, 0.772, 19.661], [5.382, 8.222, 19.272], [5.489, 4.335, 16.325], [8.624, 9.089, 12.305], [9.118, 8.995, 15.7], [2.836, 10.405, 13.652], [7.315, 7.246, 13.642]]}, "run_times": ["melt and quench of 2 cells with the learned potential PET-MAD, 64 runs (163 atoms): 2,223 to 6,086 s each on 4 vCPUs (AMD EPYC, Intel Xeon).", "r²SCAN relaxation, 128 runs (163 atoms): 107 to 1,267 s each on 16 vCPUs (AMD EPYC, Intel Xeon).", "HSE06 single point, 4 runs (163 atoms): 440 to 743 s each on 16 vCPUs (AMD EPYC)."]}